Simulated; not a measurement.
{"formula": "Ca3BeON2", "space_group": "P4/mmm", "property": "effective masses", "method": {"name": "r²SCAN without spin–orbit coupling or phonons, as the bare bands' conductivity masses, averaged over each edge's carriers at 300 K", "program": "The DFT code and BoltzTraP2 26.3.1", "known_error": "In our tests against HSE06 with spin–orbit coupling, r²SCAN's mean masses were 8% off for the electrons of 12 semiconductors and 13% off for the holes of nine, which were mostly too light."}, "notes": ["A carrier's mass is the harmonic mean over directions.", "The distance to the next band is the least at one k-point, among the states within 0.1 eV of the edge.", "The remaining notes are on the crystal's structure and ground state.", "The gap in r²SCAN is typically 20 to 30% too narrow, by our tests."], "values": {"electron_mass_mₑ": 0.41, "electron_masses_by_direction_mₑ": {"in the ab plane": 0.47, "along c": 0.33}, "electron_density_of_states_mass_mₑ": 0.4, "effective_density_of_conduction_states_at_300_K_per_cm3": 6.4e+18, "conduction_bottom_at": "Γ", "distance_to_the_next_conduction_band_eV": 0.51, "hole_mass_mₑ": 0.99, "hole_masses_by_direction_mₑ": {"in the ab plane": 0.7, "along c": 5.4}, "hole_density_of_states_mass_mₑ": 2.0, "effective_density_of_valence_states_at_300_K_per_cm3": 6.9e+19, "valence_top_at": "Z", "distance_to_the_next_valence_band_eV": 0.0}, "structure": {"cell": {"a": 3.504, "c": 8.109}, "sites": [["Ca", "1a", 0, 0, 0], ["Ca", "2h", 0.5, 0.5, 0.2826], ["Be", "1b", 0, 0, 0.5], ["O", "1c", 0.5, 0.5, 0], ["N", "2g", 0, 0, 0.3106]], "relaxed_in": "r²SCAN", "starting_structure": "a calculated one, made by putting other elements into a structure from the Materials Project or the Crystallography Open Database and relaxing it with the learned potential PET-OMat"}, "ground_state": {"method": "r²SCAN", "program": "dft", "energy_above_hull_meV_per_atom": 10, "magnetic_order": "none"}, "notes_on_the_results": {"notes": ["Two bands meet at the valence top, to within 5 meV."]}, "run_times": {"this_property": ["r²SCAN single point with band energies, 6 runs (7 atoms, 100 k-points): from 6 s (bands at 72 k-points) to 15 s (bands at 320 k-points) on 4 vCPUs (Intel Xeon), summing to 55 s.", "BoltzTraP2, band interpolation and Boltzmann transport (7 atoms, 4 bands, 456 irreducible k-points): 23 s on 4 vCPUs (AMD EPYC).", "Together these used 5.2 vCPU-minutes."]}}